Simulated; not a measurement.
{"formula": "TaNbNi", "space_group": "Fddd", "property": "plasma frequency and Fermi velocity", "method": {"name": "r²SCAN", "program": "The DFT code and BoltzTraP2 26.3.1", "known_error": "In our tests on 28 metals, its plasma frequencies missed the measured ones by 13% in the median and were mostly too high, most of all in the magnets Fe and FeSn, at 1.7 and 2.6 times the measured."}, "notes": ["BoltzTraP2 interpolated the bands from 1330 irreducible k-points. The sums over the Fermi surface are at 300 K, without spin–orbit coupling. The plasma frequency is Drude's, unscreened. All electrons are taken to have one mean free path λ, which isn't calculated. Correlations that make electrons heavier are left out."], "values": {"plasma_frequency_eV": 2.81, "rms_fermi_velocity_1e5_m_per_s": 2.0, "resistivity_times_mean_free_path_1e-16_ohm_m2": 13.9, "lowest_plasma_frequency_eV": 2.5, "highest_plasma_frequency_eV": 2.97, "resistivity_times_mean_free_path_along_best_axis_1e-16_ohm_m2": 12.1, "resistivity_times_mean_free_path_along_worst_axis_1e-16_ohm_m2": 17.6}, "structure": {"origin_choice": 2, "cell": {"a": 5.059, "b": 8.432, "c": 17.471}, "sites": [["Ta", "16f", 0.125, 0.2974, 0.125], ["Nb", "16g", 0.125, 0.125, 0.5463], ["Ni", "16g", 0.125, 0.125, 0.0014]], "relaxed_in": "r²SCAN", "starting_structure": "a calculated one from the Alexandria database"}, "ground_state": {"method": "r²SCAN", "program": "dft", "energy_above_hull_meV_per_atom": 18, "magnetic_order": "none"}, "notes_on_the_results": {"notes": ["The plasma frequency is 2.97 eV along b, 2.92 along a and 2.50 along c, with a root mean square of 2.81. On their own k-mesh, these sums have 1.16 states per eV and atom at the Fermi level.", "The resistivity times λ is 12.1 × 10⁻¹⁶ Ω m² along b, 13.2 along a and 17.6 along c, with a harmonic mean of 13.9.", "The remaining notes are on the crystal's structure and ground state.", "Another structure of this formula, one from Alexandria in space group Fmmm, lies 18 meV per atom below the crystal."]}, "run_times": {"this_property": ["r²SCAN single point with band energies, 8 runs (12 atoms, 256 k-points): from 12 s (bands at 77 k-points) to 44 s (bands at 485 k-points) on 16 vCPUs, summing to 3.8 min.", "BoltzTraP2, band interpolation and Boltzmann transport, 4 runs (12 atoms): from 3 s (8 bands, 77 irreducible k-points) to 9 s (10 bands, 1,330 irreducible k-points) on 4 vCPUs (Intel Xeon), summing to 20 s.", "Together these used 62 vCPU-minutes."]}}